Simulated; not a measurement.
{"material": "amorphous SiO₂/largely crystalline HfO₂ with an oxide layer of 50% Hg and 50% Sn", "family": "dipole layers between amorphous silica and largely crystalline hafnia", "design": {"dopant": "Hg", "codopant": "Sn", "share": 50}, "added_cations_1e14_per_cm2": {"Hg": 3.63, "Sn": 3.63}, "method": "Learned potentials made this structure. NEP89 quenched the two films, and PET-MAD relaxed them, and then, with every mass set to 25 u, melted the middle of the stack at 5000 K, held it at 3200 K for 4.5 ps, cooled it to 1400 K in 9 ps and then to 100 K, and relaxed it. r²SCAN at 500 eV (PAW, Γ point, dipole correction) then relaxed it for up to 12 steps, towards 0.12 eV/Å. Atoms tagged 0 stayed where the potentials put them, and those tagged 2 moved as one body. The undoped stacks' and crystalline oxides' values were calculated beforehand in the DFT code, with the same PAW files. A threshold shift is the vacuum step of a blank, which is the same stack with a layer of HfO₂, less this stack's.", "check_against_measurements": "This method missed its check: for six elements, differences between mean shifts were 0.32 V off, where 0.25 was allowed and predicting no change gives 0.44. That supports a large change's direction, and not its size. The other quantities are unchecked. No measured shift was compared for Hg. No measured shift was compared for Sn.", "limits": "There is no silicon channel, gate metal or fixed charge, and the layer was put at the interface by hand. The potentials have no explicit long-range electrostatics. PET-MAD's energies favour large dipoles more than r²SCAN's do, so it probably exaggerates differences between layers. The slab's free faces can set its gap. The melt's height is fixed by an assumed volume for each oxide, which the added thickness mostly repeats.", "note": "This is one small glass. Its step scatters from glass to glass by 0.6 to 1.2 V, depending on the layer, so only the mean of many is a prediction. A state's shares are as the DFT code divides it among the atoms, and another division would give other shares.", "zero_of_the_shifts": "The blank only adds HfO₂ to HfO₂, which should shift nothing, yet its vacuum step lies 0.26 ± 0.05 V from that of the stack with no layer, for an unknown cause. So the zero of these shifts is unsure by about that much, and those from the blank were mostly more negative than the measured ones.", "threshold_shift_of_all_cells_V": {"mean": -0.387, "standard_error": 0.074, "cells": 104, "mean_from_the_stack_with_no_layer": -0.126}, "left_out_of_the_mean_because": "the gap was under 0.2 eV", "r2SCAN": {"vacuum_step_hafnia_less_silica_eV": -1.027, "slab_gap_eV": 0.018, "highest_filled_state_shares": {"O": 0.94, "Si": 0.01, "Hf": 0.02, "Hg": 0.03, "Sn": 0.01}, "lowest_empty_state_shares": {"O": 0.89, "Si": 0.0, "Hf": 0.03, "Hg": 0.07, "Sn": 0.0}, "threshold_shift_V": -0.543, "largest_force_left_eV_per_angstrom": 0.185, "dopants": {"Hg": {"effective_coordination_number": 2.54, "oxygen_bond_angstrom": 2.273, "share_of_its_oxygens_on_Si": 0.44, "share_of_its_oxygens_on_Hf": 0.44}, "Sn": {"effective_coordination_number": 4.85, "oxygen_bond_angstrom": 2.014, "share_of_its_oxygens_on_Si": 0.33, "share_of_its_oxygens_on_Hf": 0.61}}, "Si_O_Si_bridges": 43, "oxygens_on_one_Si": 10, "O_O_bonds": 0}, "structure_from_the_learned_potentials": {"cell_angstrom": [10.5, 10.5, 29.0], "elements": "O Si Si O O Si Si O O Si O O O O O O Si Si O O O O O Si O O O O O Si O O Si Si Si O O O O O Si O Si O O Si O Si O O O O O O Si Si Si O Si O Si O O O O O Si Si Si O O O O O O O Hf O O Hf Hf O Hf O Hf O O Hf O O O Hf O O Hf O Hf O O Hf O O O O Hf O O O Hf Hf O O O Hf O Hf O Hf O O O Hf O Hf O Hf O O O Hf O O Hf O O Hf O Hf O O O Hf O O O Hg Sn Hg O Sn O O O Hg Sn Hg O O O O O O O Sn", "tags": "01110110100100100000110011110000010110001101001101000110001101001101100012212112121121211212222111121122221221122221211121122112121112212211212211111111111111111111", "positions_angstrom": [[3.617, 1.126, 7.359], [7.832, 6.629, 14.546], [9.014, 9.738, 9.995], [8.118, 0.548, 10.245], [2.63, 7.328, 5.533], [7.099, 5.613, 11.642], [3.41, 1.548, 11.379], [6.095, 4.151, 5.77], [7.335, 6.425, 13.009], [1.507, 3.139, 6.155], [9.418, 0.23, 5.986], [1.926, 8.444, 9.821], [2.141, 4.634, 5.916], [0.182, 6.115, 5.978], [6.846, 2.724, 9.741], [10.441, 2.784, 5.823], [6.279, 2.517, 5.96], [1.749, 6.162, 6.309], [7.219, 9.412, 6.838], [8.988, 1.961, 7.909], [3.814, 0.011, 11.102], [1.765, 2.548, 16.059], [2.459, 2.173, 5.259], [8.832, 9.543, 6.939], [4.252, 1.702, 15.127], [4.475, 8.124, 11.223], [8.419, 8.23, 10.205], [2.021, 8.728, 12.27], [9.32, 8.074, 6.543], [2.61, 7.685, 8.628], [4.846, 8.746, 6.299], [6.202, 2.205, 7.559], [6.778, 5.261, 6.76], [8.518, 9.48, 15.254], [9.443, 6.507, 6.914], [9.52, 2.742, 10.35], [6.4, 2.135, 13.634], [1.699, 2.822, 7.75], [9.465, 6.393, 8.546], [7.808, 2.2, 5.508], [0.952, 8.517, 11.083], [6.044, 6.275, 10.598], [3.26, 8.761, 6.076], [0.117, 7.11, 10.986], [5.09, 1.649, 5.243], [9.194, 1.832, 6.284], [2.735, 1.9, 9.922], [3.612, 9.219, 12.056], [9.324, 9.931, 8.438], [8.508, 5.611, 10.834], [3.969, 6.852, 8.942], [2.619, 8.9, 7.554], [6.53, 4.688, 8.26], [5.66, 9.805, 15.893], [5.583, 3.213, 12.822], [3.077, 2.262, 8.386], [6.088, 8.315, 7.206], [6.265, 6.781, 6.715], [9.255, 6.816, 10.105], [2.393, 1.607, 12.637], [3.602, 1.123, 5.728], [4.621, 2.582, 11.64], [8.343, 5.433, 6.415], [1.749, 6.509, 7.916], [6.871, 5.768, 15.554], [10.382, 9.746, 10.918], [5.746, 3.326, 8.637], [8.339, 2.033, 9.495], [5.157, 7.431, 9.936], [5.972, 8.356, 8.838], [3.092, 10.142, 5.226], [4.138, 3.494, 8.486], [9.429, 7.036, 17.715], [0.107, 7.932, 21.751], [0.156, 9.684, 23.706], [3.788, 9.191, 19.503], [1.522, 9.682, 22.231], [7.617, 8.197, 14.824], [8.655, 1.321, 18.931], [6.77, 2.675, 22.249], [10.437, 7.857, 19.557], [5.359, 0.93, 21.761], [7.432, 2.773, 18.228], [8.603, 9.602, 16.861], [9.362, 4.426, 23.341], [4.092, 6.26, 19.289], [8.214, 9.68, 23.771], [0.072, 4.608, 19.582], [1.377, 4.594, 18.024], [7.882, 4.425, 21.962], [6.374, 4.607, 18.06], [6.77, 6.176, 22.249], [2.957, 9.68, 23.765], [8.216, 6.179, 23.771], [1.521, 2.681, 22.228], [6.44, 1.066, 17.64], [5.278, 7.984, 19.665], [4.302, 7.094, 14.384], [7.558, 2.76, 16.151], [6.774, 9.677, 22.245], [1.227, 9.598, 20.077], [6.522, 9.579, 20.172], [5.4, 2.675, 23.722], [5.355, 4.425, 21.763], [1.52, 6.182, 22.231], [2.636, 7.932, 21.947], [0.333, 1.71, 14.026], [7.885, 7.927, 21.958], [9.36, 7.928, 23.341], [5.143, 4.445, 19.678], [6.531, 6.157, 20.176], [5.356, 7.921, 21.762], [8.215, 2.675, 23.774], [9.362, 0.929, 23.34], [5.401, 6.174, 23.722], [2.58, 9.771, 18.084], [0.105, 4.431, 21.749], [6.135, 1.182, 15.449], [10.086, 9.073, 14.903], [3.64, 8.062, 17.167], [0.158, 2.681, 23.706], [2.255, 2.476, 18.125], [6.547, 2.939, 20.08], [4.104, 4.429, 23.343], [5.4, 9.678, 23.712], [2.628, 6.349, 17.887], [1.19, 8.053, 17.896], [2.639, 0.93, 21.945], [8.963, 4.186, 18.454], [4.104, 7.928, 23.343], [3.606, 3.389, 19.253], [9.202, 9.444, 19.536], [10.38, 0.67, 19.672], [2.635, 4.434, 21.947], [0.156, 6.179, 23.707], [7.473, 10.005, 18.428], [0.11, 0.935, 21.749], [4.105, 0.928, 23.342], [0.897, 2.66, 19.923], [0.989, 0.764, 18.064], [7.887, 0.928, 21.954], [7.776, 6.098, 18.516], [2.958, 2.681, 23.758], [2.958, 6.182, 23.762], [6.754, 7.905, 18.224], [9.26, 2.289, 15.189], [2.417, 1.194, 14.651], [1.392, 4.992, 12.637], [6.654, 4.14, 12.016], [4.106, 8.808, 15.314], [7.924, 0.31, 14.616], [1.608, 6.502, 15.854], [4.057, 9.701, 13.505], [10.223, 2.125, 12.116], [4.952, 5.465, 15.214], [1.478, 4.481, 15.439], [3.758, 5.104, 16.71], [9.371, 6.226, 14.871], [2.437, 9.977, 15.743], [9.219, 6.225, 20.007], [1.335, 6.26, 19.996], [3.497, 1.005, 17.909], [4.654, 4.219, 13.729], [10.441, 7.521, 16.071]]}, "structure_after_r2SCAN": {"cell_angstrom": [10.5, 10.5, 29.0], "elements": "O Si Si O O Si Si O O Si O O O O O O Si Si O O O O O Si O O O O O Si O O Si Si Si O O O O O Si O Si O O Si O Si O O O O O O Si Si Si O Si O Si O O O O O Si Si Si O O O O O O O Hf O O Hf Hf O Hf O Hf O O Hf O O O Hf O O Hf O Hf O O Hf O O O O Hf O O O Hf Hf O O O Hf O Hf O Hf O O O Hf O Hf O Hf O O O Hf O O Hf O O Hf O Hf O O O Hf O O O Hg Sn Hg O Sn O O O Hg Sn Hg O O O O O O O Sn", "tags": "01110110100100100000110011110000010110001101001101000110001101001101100012212112121121211212222111121122221221122221211121122112121112212211212211111111111111111111", "positions_angstrom": [[3.617, 1.126, 7.359], [7.635, 6.63, 14.45], [8.993, 9.75, 9.984], [8.105, 0.561, 10.236], [2.63, 7.328, 5.533], [6.989, 5.629, 11.612], [3.274, 1.628, 11.379], [6.095, 4.151, 5.77], [7.029, 6.474, 12.968], [1.507, 3.139, 6.155], [9.418, 0.23, 5.986], [1.91, 8.436, 9.819], [2.141, 4.634, 5.916], [0.182, 6.115, 5.978], [6.812, 2.723, 9.759], [10.441, 2.784, 5.823], [6.279, 2.517, 5.96], [1.749, 6.162, 6.309], [7.219, 9.412, 6.838], [8.988, 1.961, 7.909], [3.917, 0.151, 11.298], [1.556, 2.645, 15.703], [2.459, 2.173, 5.259], [8.832, 9.543, 6.939], [4.004, 1.485, 14.856], [4.466, 8.191, 11.166], [8.391, 8.245, 10.199], [2.039, 8.836, 12.25], [9.32, 8.074, 6.543], [2.61, 7.685, 8.628], [4.846, 8.746, 6.299], [6.202, 2.205, 7.559], [6.778, 5.261, 6.76], [8.264, 9.547, 14.908], [9.443, 6.507, 6.914], [9.471, 2.77, 10.346], [6.02, 1.998, 13.29], [1.699, 2.822, 7.75], [9.465, 6.393, 8.546], [7.808, 2.2, 5.508], [0.957, 8.556, 11.083], [6.011, 6.268, 10.515], [3.26, 8.761, 6.076], [0.093, 7.142, 11.001], [5.09, 1.649, 5.243], [9.194, 1.832, 6.284], [2.679, 1.799, 9.874], [3.667, 9.261, 12.079], [9.324, 9.931, 8.438], [8.482, 5.668, 10.922], [3.969, 6.852, 8.942], [2.619, 8.9, 7.554], [6.53, 4.688, 8.26], [5.484, 9.715, 15.987], [5.343, 3.32, 12.754], [3.077, 2.262, 8.386], [6.088, 8.315, 7.206], [6.265, 6.781, 6.715], [9.228, 6.846, 10.093], [2.161, 1.602, 12.557], [3.602, 1.123, 5.728], [4.257, 2.895, 11.603], [8.343, 5.433, 6.415], [1.749, 6.509, 7.916], [6.857, 5.786, 15.618], [10.366, 9.759, 10.907], [5.746, 3.326, 8.637], [8.307, 2.043, 9.47], [5.139, 7.456, 9.908], [5.972, 8.356, 8.838], [3.092, 10.142, 5.226], [4.138, 3.494, 8.486], [8.909, 7.186, 17.223], [-0.584, 7.998, 21.261], [-0.535, 9.749, 23.216], [3.178, 9.436, 19.413], [0.831, 9.747, 21.741], [7.42, 8.164, 14.834], [7.979, 1.401, 18.557], [6.08, 2.74, 21.76], [9.766, 7.947, 19.098], [4.669, 0.995, 21.271], [6.849, 2.824, 17.821], [8.2, 10.144, 16.413], [8.672, 4.491, 22.852], [3.371, 6.277, 19.123], [7.524, 9.745, 23.282], [-0.619, 4.669, 19.14], [0.727, 4.605, 17.604], [7.191, 4.49, 21.473], [5.65, 4.633, 17.451], [6.08, 6.241, 21.759], [2.267, 9.745, 23.276], [7.526, 6.244, 23.281], [0.831, 2.746, 21.739], [5.784, 1.254, 17.197], [4.592, 8.014, 19.144], [4.315, 6.897, 14.708], [7.243, 2.634, 15.731], [6.083, 9.742, 21.755], [0.562, 9.664, 19.6], [5.83, 9.654, 19.62], [4.71, 2.74, 23.232], [4.664, 4.49, 21.273], [0.83, 6.247, 21.741], [1.946, 7.997, 21.457], [0.058, 1.254, 13.958], [7.194, 7.992, 21.468], [8.67, 7.993, 22.851], [4.463, 4.5, 19.227], [5.881, 6.19, 19.609], [4.666, 7.986, 21.273], [7.524, 2.74, 23.285], [8.672, 0.994, 22.85], [4.711, 6.239, 23.232], [2.028, 9.844, 17.88], [-0.586, 4.496, 21.26], [5.93, 1.028, 15.056], [9.824, 9.122, 14.634], [3.34, 8.094, 17.27], [-0.533, 2.746, 23.217], [1.635, 2.598, 17.779], [5.907, 3.066, 19.584], [3.413, 4.494, 22.854], [4.709, 9.743, 23.222], [1.976, 6.312, 17.681], [0.71, 8.112, 17.527], [1.948, 0.995, 21.455], [8.306, 4.287, 17.972], [3.413, 7.993, 22.854], [2.93, 3.339, 19.052], [8.526, 9.5, 19.011], [9.706, 0.736, 19.194], [1.944, 4.499, 21.458], [-0.534, 6.244, 23.218], [6.763, 10.028, 17.831], [-0.581, 1.0, 21.26], [3.414, 0.993, 22.852], [0.186, 2.727, 19.457], [0.435, 0.86, 17.636], [7.197, 0.993, 21.465], [7.214, 6.181, 17.943], [2.268, 2.746, 23.268], [2.267, 6.248, 23.273], [6.18, 7.944, 17.76], [9.037, 2.069, 15.028], [2.091, 1.091, 14.539], [0.245, 4.918, 12.522], [6.513, 4.167, 12.003], [3.925, 8.674, 15.373], [7.553, 0.143, 13.99], [1.431, 6.633, 15.576], [4.193, 9.468, 13.561], [10.096, 1.932, 12.062], [4.872, 5.249, 15.574], [1.539, 4.601, 14.84], [3.194, 4.97, 16.65], [9.214, 6.236, 14.492], [2.199, 9.837, 15.584], [8.564, 6.316, 19.498], [0.668, 6.306, 19.508], [2.95, 1.077, 17.566], [4.629, 4.196, 13.931], [10.198, 7.533, 15.716]]}, "run_times": ["melt and quench of 2 cells with the learned potential PET-MAD, 64 runs (164 atoms): 2,399 to 5,592 s each on 4 vCPUs (AMD EPYC, Intel Xeon).", "r²SCAN relaxation, 123 runs (164 atoms): 128 to 1,615 s each on 16 vCPUs (AMD EPYC, Intel Xeon).", "HSE06 single point, 4 runs (164 atoms): 412 to 1,012 s each on 16 vCPUs (AMD EPYC, Intel Xeon)."]}